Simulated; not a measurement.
{"formula": "Ba3SiN3", "space_group": "Cmce", "property": "Bader charges", "method": {"name": "r²SCAN+rVV10, with Bader's analysis of the density", "program": "our DFT code", "known_error": "In our tests on over 100 crystals, our DFT code's and VASP's mean charges of an element differed by 0.01 e in the median, and by about 0.3 e at most, in perchlorates, where our DFT code's match a calculation with all the electrons."}, "notes": ["Sites are numbered by element in the order of the structure's list, and are given only where an element's atoms differ by 0.05 e or more.", "A Bader charge is not an oxidation state: in a salt it's usually smaller, and in an alloy it also counts how the atoms share the space.", "Our own script averages the atoms' charges, and gives any maximum of the density on a bond between two like atoms of a non-metal or metalloid to those atoms.", "Electrons between the atoms, as in an electride, count as an atom's unless the density has a maximum there."], "structure": {"cell": {"a": 23.003, "b": 6.605, "c": 9.42}, "sites": [["Ba", "8f", 0, 0.0837, 0.1715], ["Ba", "16g", 0.1496, 0.2406, 0.355], ["Si", "8d", 0.4473, 0, 0], ["N", "8f", 0, 0.1783, 0.4392], ["N", "16g", 0.0951, 0.1053, 0.6355]], "relaxed_in": "r²SCAN+rVV10", "starting_structure": "a calculated one from the Alexandria database"}, "values": {"mean_charges_e": {"Ba": 1.13, "Si": 3.07, "N": -2.15}, "charges_of_unlike_sites_e": {"Ba1": 1.4, "Ba2": 1.0, "N1": -2.27, "N2": -2.1}, "mean_basin_volumes_Å3": {"Ba": 39.1, "Si": 3.4, "N": 19.4}}, "ground_state": {"method": "r²SCAN+rVV10", "program": "our DFT code", "energy_above_hull_meV_per_atom": 73, "magnetic_order": "none"}, "run_times": {"this_property": ["Our DFT code, r²SCAN+rVV10 single point with Bader charges (28 atoms, 144 k-points): 35 s on 16 vCPUs (AMD EPYC)."]}}